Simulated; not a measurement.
{"formula": "TaOI2", "space_group": "C2/m", "property": "point defect", "of": {"defect": "I vacancy", "site": ["I", "4i", 0.1263, 0, 0.0679]}, "method": {"name": "DD-RSH-CAM supercell at one k-point, with the atoms held where r²SCAN+rVV10 left them after a search in PBEsol, and corrected for its size", "program": "VASP 6.6.1, with our DFT code for the band gap and the permittivities, and pydefect 0.10.1 for the correction", "known_error": "Seven anion vacancies' levels were 0.2 eV from measured ones on average."}, "notes": ["Charges from +3 to −1 were calculated, in a supercell of 48 atoms whose images lie 10.9 Å apart. There, at one mean-value k-point, away from Γ, VASP relaxed twelve defect structures with PBEsol, and then, with r²SCAN+rVV10, the best at each charge that the defect held. A relaxation stops, often at its first step in the second functional, once it is predicted to gain under 4 meV more in the first or 8 meV in the second, and that gain is counted. One that runs out of steps may have up to 50 meV left. The size correction (after Kumagai and Oba) uses a static permittivity of 6 to 43 by axis. Of two sites it is on the one that is lowest at a charge of +1, by 0.63 eV in PBEsol. Its other charges were started only there, and on another site its levels may differ.", "The remaining notes are on the crystal's structure and ground state.", "The gap of a halide in r²SCAN+rVV10 is typically 25 to 35% too narrow, by our tests."], "caution": "Some of these results are doubtful; see the notes after them.", "structure": {"cell": {"a": 15.443, "b": 3.864, "c": 7.461, "beta": 105.29}, "sites": [["Ta", "4i", 0.0004, 0, 0.2945], ["O", "4i", 0.5007, 0, 0.2874], ["I", "4i", 0.1263, 0, 0.0679], ["I", "4i", 0.1547, 0, 0.5863]], "relaxed_in": "r²SCAN+rVV10", "starting_structure": "a measured one from the Crystallography Open Database"}, "values": {"host_band_gap_eV": 2.12, "stable_charges": null, "transition_levels": [{"charges": "+3/+1", "above_valence_band_eV": null, "below_conduction_band_eV": null}, {"charges": "+1/0", "above_valence_band_eV": null, "below_conduction_band_eV": null}]}, "ground_state": {"method": "r²SCAN+rVV10", "program": "our DFT code", "energy_above_hull_meV_per_atom": 0, "magnetic_order": "none"}, "notes_on_the_results": {"notes": ["VASP then ran DD-RSH-CAM on two of the defect's structures and on the perfect cell, with the atoms held. Those are the states that were stable in r²SCAN or might become so, and the hybrid hasn't tested any other charge. The valence-band top is the perfect cell's highest level, moved by r²SCAN's step from its k-point to the true top, and the gap of 2.1 eV is DD-RSH-CAM's by our DFT code. These values leave out spin–orbit coupling, which narrows the ground state's gap by 0.04 eV. DD-RSH-CAM's share of exact exchange falls from 100% at short range to 16% at long range, which is the inverse of the crystal's electronic permittivity, and is half way between at 0.4 Å. Where a band edge is made of d levels whose shell isn't full, DD-RSH-CAM's gap can be far too wide: by 1 to 3 eV in the monoxides from MnO to NiO (Liu et al., 2020, J. Phys.: Condens. Matter 32, 015502). In our tests it is 0.7 eV too wide in TiO₂, whose shell is empty, and in LiCoO₂, whose cobalt has no moment, it is 6.5 eV where HSE06 gives 4.2.", "The study in r²SCAN has these doubts. At a charge of +3, but for the move of the valence-band top to HSE06's, holes are bound hardly more deeply than in the perfect crystal, if at all, and may lie on the host. So that charge isn't counted. A separate search, for the crystal's doping limits, found this defect lower, with a formation energy at the valence-band top of −0.83 eV at a charge of +4, though perhaps on another site. So a stable charge or a level may be missing or wrong here. Whether a charge more positive than +1 is stable isn't known, since that turns on an energy that this method can't give. The hybrid ran only on its structures, so a level beside a charge of +3 isn't settled here either.", "As the Fermi level rises through the gap, the defect's charge seems to go from +3 to +1, then 0. (+3/+1) isn't settled: at a charge of +2, not every starting structure settled in the search for a distortion that traps its electron. Whatever that state's energy, the charges +3 and +1 cross 0.50 eV above the valence-band top and 1.61 eV below the conduction-band bottom. The charge of +1 may not be stable at all, since the state at a charge of +2 may lie lower. (+1/0) isn't settled: at a charge of 0, its electron might trap itself in so polar a crystal, and no distortion that would trap it was calculated. It isn't known whether the defect can turn negative.", "Counting from the valence-band top, the study from r²SCAN+rVV10's energies, in HSE06's gap of 1.7 eV, has (+3/+1) unsettled at 0.34 eV; (+1/0) not settled. Not all of that study's levels are settled.", "At a charge of +1, its 2 nearest Ta (at first 2.89 Å away) move about 0.2 Å outwards, and its 4 nearest O (at first 3.44 Å away) move about 0.1 Å inwards. At a charge of +3, its 2 nearest Ta (at first 2.89 Å away) move about 0.15 Å outwards, and its 4 nearest O (at first 3.44 Å away) move about 0.15 Å inwards.", "Not every starting structure settled in the search for a distortion that traps an electron at a charge of +3, so a lower state at a charge of +2 may have been missed."]}, "run_times": {"this_property": ["Our DFT code, r²SCAN DFPT permittivity and Born charges with their ground state (8 atoms, 120 k-points, further k-points of its own for the field's response): 36 s on 16 vCPUs (AMD EPYC).", "Our DFT code, RPA@r²SCAN dielectric matrix at one q-point with its ground state (8 atoms, 4 k-points, 896 empty bands, 150 eV screening cutoff): 46 s on 16 vCPUs (Intel Xeon).", "Our DFT code, DD-RSH-CAM single point (8 atoms, 80 k-points): 2.5 min on 16 vCPUs (Intel Xeon).", "Our DFT code, DD-RSH-CAM's screened stand-in single point with band energies (8 atoms, 80 k-points, bands at 4 k-points): 3.2 min on 16 vCPUs (Intel Xeon).", "Our DFT code, r²SCAN single point (8 atoms, 48 k-points): 9 s on 4 vCPUs (Intel Xeon Platinum 8375C).", "Our DFT code, r²SCAN single point (8 atoms, 200 k-points): 3 s on one H100 GPU.", "Our DFT code, r²SCAN single point with band energies, 4 runs (8 atoms): from 5 s (48 k-points, bands at 10 k-points) to 16 s (48 k-points, bands at 109 k-points) on 4 vCPUs, summing to 38 s.", "Our DFT code, HSE06 single point with band energies (8 atoms, 80 k-points, bands at 4 k-points): 2.5 min on 16 vCPUs (AMD EPYC).", "Our DFT code, r²SCAN DFPT Γ-point phonons, permittivity and Born charges with their ground state (8 atoms, 120 k-points, further k-points of its own for the field's response): 5 s on one H100 GPU.", "pydefect, finite-size charge corrections, 21 runs: 2 to 4 s each on 4 vCPUs, summing to 52 s.", "Its runs, timed or not, include those on the perfect crystal, and the semilocal search for the defect's structures."]}}